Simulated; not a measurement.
{"formula": "Th2Mn12P7", "space_group": "P-6", "property": "relaxed structure and formation energy", "method": {"name": "r²SCAN", "program": "our DFT code", "known_error": "On magnetic metals in our tests, it missed measured formation enthalpies by 0.08 eV per atom and volumes by 2% on average. Its competing phases and elements may have used one too. Put on one zero, their energies agreed within 0.13 meV per atom in nine of ten, but about one magnetic run in fifty ended in another state."}, "notes": ["A learned potential took the relaxation's first steps, and DFT finished it. No distortion of lower symmetry was looked for, except any that an order of spins or orbitals brings, so the crystal may be unstable against one.", "The values with spin–orbit coupling rest on a further run, with no atom moved and the spins started along c. All the others leave it out. In our tests on ThN and ThTe, the coupling raised the formation energy by 0.01 eV per atom in our DFT code, but by 0.06 and 0.03 in VASP.", "The hull is built from a list of measured and predicted phases of these elements, in the same method. Most of those were relaxed by a learned potential and then loosely by DFT, which in a few left the potential's cell as it was.", "In our tests the cohesive energies of 22 transition metals missed by 0.4 eV per atom on average, and a compound carries its elements' errors in proportion.", "In our tests the cohesive energies of Th to Cm missed by up to 1 eV per atom.", "The states at the Fermi level are averaged over about 0.1 eV.", "A label such as Th1 counts that element's sites, in the structure's order.", "Our list of phases has no other structure of this formula, so none was compared.", "Thorium has no stable isotope, so this crystal is radioactive.", "r²SCAN can give a metal moments that are too large, or that the real one lacks, and can choose the wrong order.", "r²SCAN's large moments on Mn made several metals' volumes over 5% too large in our tests."], "caution": "Some of these results are doubtful; see the notes after them.", "structure": {"cell": {"a": 9.726, "c": 3.732}, "sites": [["Th", "1a", 0, 0, 0], ["Th", "1d", "1/3", "2/3", 0.5], ["Mn", "3j", 0.0978, 0.3822, 0], ["Mn", "3j", 0.3926, 0.216, 0], ["Mn", "3k", 0.0486, 0.7623, 0.5], ["Mn", "3k", 0.5393, 0.1077, 0.5], ["P", "1e", "2/3", "1/3", 0], ["P", "3j", 0.0768, 0.6206, 0], ["P", "3k", 0.2548, 0.0442, 0.5]], "relaxed_in": "r²SCAN", "before_relaxation": {"source": "a calculated one from the Materials Project", "space_group": "P-6", "cell": {"a": 9.298, "c": 3.708}, "sites": [["Th", "1a", 0, 0, 0], ["Th", "1d", "1/3", "2/3", 0.5], ["Mn", "3j", 0.0934, 0.3835, 0], ["Mn", "3j", 0.3925, 0.2119, 0], ["Mn", "3k", 0.0561, 0.7692, 0.5], ["Mn", "3k", 0.5484, 0.1091, 0.5], ["P", "1e", "2/3", "1/3", 0], ["P", "3j", 0.0703, 0.6241, 0], ["P", "3k", 0.2671, 0.0505, 0.5]]}}, "values": {"formation_energy_eV_per_atom": -0.719, "energy_above_hull_meV_per_atom": 7, "cohesive_energy_eV_per_atom": 4.26, "band_gap_eV": 0.0, "states_at_fermi_level_per_eV_per_atom": 0.52, "unenhanced_sommerfeld_coefficient_mJ_per_K2_per_mol_of_atoms": 1.23, "density_g_per_cm3": 7.28, "volume_Å3_per_atom": 14.56, "magnetic_order": "antiferromagnetic", "kind_of_order_is_decided_in_this_method": true, "net_moment_μB_per_formula_unit": 0.0, "formation_energy_with_spin_orbit_eV_per_atom": -0.72, "band_gap_with_spin_orbit_eV": 0.0, "states_at_fermi_level_with_spin_orbit_per_eV_per_atom": 0.52, "dimensions_of_bonding": 3, "is_polar": false, "nearest_neighbours_Å": {"Mn–P": 2.32, "Th–P": 2.96}, "neighbours": {"Th1 and Th2": "6 P at 2.96 to 2.97 Å, 12 Mn at 3.17 to 3.72 Å and 2 Th at 3.73 Å [ThP₆ trigonal prism]", "Mn1 and Mn3": "4 P at 2.42 to 2.46 Å, 5 Mn at 2.69 to 2.94 Å and 3 Th at 3.17 to 3.34 Å [MnP₄ tetrahedron, angles 101 to 112°]", "Mn2": "4 P (1 at 2.32, 1 at 2.40 and 2 at 2.41 Å), 7 Mn (3 at 2.69, 2 at 2.83 and 2 at 2.85 Å) and 1 Th at 3.31 Å [MnP₄ tetrahedron, angles 97 to 116°]", "Mn4": "5 P (1 at 2.52, 2 at 2.60 and 2 at 2.67 Å) and 7 Mn at 2.79 to 2.94 Å", "P1": "9 Mn (3 at 2.32 and 6 at 2.67 Å)", "P2": "7 Mn at 2.40 to 2.60 Å and 2 Th at 2.97 Å", "P3": "7 Mn at 2.41 to 2.52 Å and 2 Th at 2.96 Å"}, "lowest_mixture_of_other_formulas": [{"formula": "Mn2P", "space_group": "Pnma", "share_of_atoms": 0.714, "formation_energy_eV_per_atom": -0.553, "structure_is_by_analogy": true}, {"formula": "ThP", "space_group": "Fm-3m", "share_of_atoms": 0.191, "formation_energy_eV_per_atom": -1.741, "structure_is_from": "the Materials Project"}, {"formula": "Mn", "share_of_atoms": 0.095}], "energy_above_that_mixture_meV_per_atom": 7}, "notes_on_the_results": {"notes": ["Through its 6 P, each Th shares faces with 2 Th, edges with 12 Mn, and corners with 18 Mn. Through their 4 P, Mn1 and Mn3 each share edges with 3 Th and 5 Mn, and corners with 2 Th and 14 Mn (Mn–P–Mn 101 to 144°). Through its 4 P, Mn2 shares edges with 1 Th and 7 Mn, and corners with 4 Th and 12 Mn (Mn–P–Mn 101 to 144°). Through its 5 P, Mn4 shares edges with 1 Th and 11 Mn, and corners with 4 Th and 12 Mn (Mn–P–Mn 111 to 138°).", "The formation energy is relative to fcc Th, antiferromagnetic δ-Mn (lower in r²SCAN than its usual form) and black P (measured enthalpies usually start from red P or else from white P, which lies higher).", "The Mn₂P in the mixture lies 18 meV per atom below a measured form, which is in space group P-62m (COD 1539073).", "A non-collinear magnetic order, of which none was calculated, is likely to be lower.", "In its magnetic order, a distortion strains the crystal by up to 0.3% and shifts atoms by up to 0.05 Å, which is averaged out in the structure that is given."]}, "run_times": {"relaxation_and_ground_state": ["Our DFT code, r²SCAN single point (21 atoms, 54 k-points, spin-polarised): 55 s on 4 vCPUs (AMD EPYC).", "Our DFT code, r²SCAN single point, 100 runs (spin-polarised): from 17 s (21 atoms, 176 k-points, light settings) to 2.5 min (42 atoms, 160 k-points) on 16 vCPUs, summing to 66 min.", "Our DFT code, r²SCAN relaxation, 7 runs (spin-polarised): from 42 s (21 atoms, 160 k-points, 3 steps) to 3.0 min (21 atoms, 176 k-points, 8 steps) on 16 vCPUs (AMD EPYC), summing to 10 min.", "Our DFT code, r²SCAN single point with band energies (42 atoms, 160 k-points, bands at 140 k-points, spin-polarised): 9.7 min on 16 vCPUs (AMD EPYC).", "Our DFT code, r²SCAN single point with density of states (42 atoms, 36 k-points, 288-point k-mesh for the density of states, spin-polarised): 3.6 min on 16 vCPUs (AMD EPYC).", "Our DFT code, r²SCAN+SOC single point with density of states (42 atoms, 36 k-points, 288-point k-mesh for the density of states): 81 min on 16 vCPUs (AMD EPYC).", "Together these used 46 vCPU-hours."]}}